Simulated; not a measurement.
{"formula": "Sr2Pd4Sn3As", "space_group": "P-4m2", "property": "optical response and colour of a metal", "method": {"name": "r²SCAN", "program": "dft", "known_error": "In our tests on 21 metals, its reflectance near 633 nm missed the measured one by 4 percentage points in the median, but by 19 to 28 in copper, TiN and AuAl₂, and in an earlier test by 38 in VN."}, "notes": ["The spectrum is that of independent particles, without local fields or spin–orbit coupling. The free electrons' damping isn't calculated, but taken as 0.1 eV. The transitions between bands are smeared by 0.1 eV, and their lifetimes, which would smooth peaks and dips, are left out.", "A reflectance is a flat surface's at normal incidence, and the colour is that of its mirror reflection in daylight. They and ε are means over polarisations. The film is free-standing and has that mean ε, and the sunlight is AM1.5G. The sphere is far smaller than the wavelength, and a value for a range is a mean over photon energy.", "The lowest plasmon is taken as the first energy at which ε₁ rises through zero with an ε₂ under 2, or under 5 if that zero is sharp. The strongest peak of energy loss can lie far higher. Over 8 eV ε₁ often grazes zero, so the plasmon can be many eV wide, and another zero could have counted. Its energy hasn't been tested against measurement."], "structure": {"cell": {"a": 4.664, "c": 10.422}, "sites": [["Sr", "2g", 0, 0.5, 0.2548], ["Pd", "1a", 0, 0, 0], ["Pd", "1b", 0.5, 0.5, 0], ["Pd", "2g", 0, 0.5, 0.6205], ["Sn", "1c", 0.5, 0.5, 0.5], ["Sn", "2g", 0, 0.5, 0.8769], ["As", "1d", 0, 0, 0.5]], "relaxed_in": "r²SCAN", "starting_structure": "a calculated one from the Alexandria database"}, "values": {"unscreened_plasma_energy_of_free_electrons_eV": 4.38, "least_unscreened_plasma_energy_over_polarisations_eV": 2.59, "polarisation_of_plasmon_and_onset": "across c", "lowest_plasmon_eV": 11.56, "interband_onset_eV": null, "reflectance_percent": {"450 nm": 37, "550 nm": 61, "633 nm": 69, "650 nm": 69}, "permittivity_at_633_nm": {"ε1": -9.4, "ε2": 9.2}, "interband_ε2": {"0.5 eV": 62, "0.75 eV": 57, "1 eV": 37, "1.25 eV": 28, "1.5 eV": 16, "2 eV": 8.5, "3 eV": 5.8, "5 eV": 6.9}, "plasmonic_quality_−ε1/ε2_at_633_nm": 1.0, "colour_CIELAB": {"L*": 82, "a*": 1, "b*": 22, "C*": 22}, "sunlight_absorbed_by_an_opaque_piece_percent": 34, "daylight_through_a_10_nm_film_percent": 48, "width_of_hyperbolic_range_eV": 0.0, "absorption_of_a_small_sphere_in_water_um2_per_um3": {"400 to 700 nm": 35, "700 to 1350 nm": 4.1}, "mean_interband_ε2_from_800_to_2500_nm": 39}, "ground_state": {"method": "r²SCAN", "program": "dft", "energy_above_hull_meV_per_atom": 61, "magnetic_order": "none"}, "notes_on_the_results": {"notes": ["The free electrons' plasma energy is 4.38 eV (5.0 across c and 2.6 along c). The plasmon is given for light polarised across c, where the crystal conducts best. That polarisation's ε₁ first rises through zero at 2.73 eV, but with an ε₂ of 5.5 that is too damped to count as a plasmon. The lowest zero that is sharp, or has little loss, is the plasmon at 11.56 eV.", "Up to 8 eV, the mean ε₂ of the transitions between bands has a local peak of 8.0 at 4.7 eV. For light polarised across c, the ε₂ of the transitions between bands is already over 1 at 0.3 eV, the lowest energy that is looked at, so no onset is given. A clear window, in which it stays under 1 just above the plasmon, is looked for only where the plasmon lies under 5 eV.", "At 633 nm, depending on the polarisation, it reflects 71% across c and 64% along c, a contrast of 6 points by the unrounded values.", "Between 0.5 and 5 eV, a small sphere of it in water absorbs with its most prominent peak at 2.42 eV, where its cross-section for each volume is 48 μm² per μm³ and ε is −2.9 + 4.6i for the polarisation that absorbs most. By 5 eV that cross-section has risen further, to 65. The sphere's plasmon needs ε₁ near −3.5 and a small ε₂.", "From 0.31 eV to 1.14 eV, ε₁ is negative for one polarisation and positive for another, and that is the widest of several such stretches. But to count as hyperbolic it has to be larger in size than ε₂ in both, and no such range is 0.05 eV wide. Within that stretch it comes nearest at 0.57 eV, where ε is −66 + 78i across c and 22 + 54i along c."]}, "run_times": {"this_property": ["r²SCAN single point with independent-particle optics (10 atoms, 294 k-points, 147-point k-mesh for the optics, 172 bands, k·p interpolation between the k-points): 80 s on 4 vCPUs (AMD EPYC)."]}}